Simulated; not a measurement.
{"formula": "Sc2Al", "space_group": "P6_3/mmc", "property": "relaxed structure and ground state", "method": {"name": "vdW-DF2", "program": "VASP 6.6.1", "in_general": "The crystal is relaxed with density functional theory in VASP, a plane-wave PAW code, using vdW-DF2, a nonlocal van der Waals functional, with spin. DFT starts from a learned potential's guess (PET-MAD or PET-OMat) where that lies near the starting structure, and from the starting structure too where the guess goes far. A few collinear magnetic orders are tried wherever a moment survives, and the relaxation keeps the starting symmetry unless such an order lowers it. All this is at 0 K, for perfectly ordered crystals, without zero-point energy, spin–orbit coupling or a Hubbard U. VASP gives the energies, forces and stresses, and our own optimiser moves the atoms and the cell, with the stress corrected for the finite cutoff."}, "values": {"volume_Å3_per_atom": 21.76, "density_g_per_cm3": 2.97, "formation_energy_eV_per_atom": -0.356, "band_gap_eV": 0.0, "magnetic_order": "none"}, "structure": {"cell": {"a": 4.928, "c": 6.206}, "sites": [["Sc", "2a", 0, 0, 0], ["Sc", "2c", "1/3", "2/3", 0.25], ["Al", "2d", "1/3", "2/3", 0.75]], "relaxed_in": "vdW-DF2", "starting_structure": "a calculated one from the Materials Project", "before_relaxation": {"space_group": "P6_3/mmc", "cell": {"a": 4.893, "c": 6.161}, "sites": [["Sc", "2a", 0, 0, 0], ["Sc", "2c", "1/3", "2/3", 0.25], ["Al", "2d", "1/3", "2/3", 0.75]]}}, "notes_on_the_results": {"notes": ["Relaxed Sc₂Al: space group P6_3/mmc, 6 atoms in the primitive cell, 21.76 Å³ per atom, 2.97 g/cm³", "Neighbours: Sc1 has 8 Sc (2 at 3.10 and 6 at 3.24 Å) and 6 Al at 3.24 Å. Sc2 has 5 Al (3 at 2.85 and 2 at 3.10 Å) and 6 Sc at 3.24 Å. Al has 11 Sc (3 at 2.85, 2 at 3.10 and 6 at 3.24 Å).", "Formation energy: −0.356 eV per atom, from hcp Sc (space group P6_3/mmc) and fcc Al (space group Fm-3m).", "Magnetism: no moments. No lower state came from starting with parallel or opposed spins.", "Band gap (vdW-DF2): none, so it is a metal. The density of states at the Fermi level, averaged over about 0.1 eV, is 1.50 per eV per atom."]}, "run_times": {"this_calculation": ["VASP, vdW-DF2 single point, 10 runs: from 36 s (6 atoms, 245 k-points, light settings) to 3.8 min (12 atoms, 120 k-points, spin-polarised, light settings) on 16 vCPUs, summing to 14 min.", "The learned potential PET-OMat, finite-difference Hessian to precondition DFT's relaxation (6 atoms): 9 s on 4 vCPUs (AMD EPYC).", "VASP, vdW-DF2 relaxation (6 atoms, 180 k-points, 4 steps): 1.9 min on 16 vCPUs (AMD EPYC).", "VASP, vdW-DF2 single point with band energies (6 atoms, 448 k-points, bands at 104 k-points): 4.2 min on 16 vCPUs (AMD EPYC).", "Together these used 5.5 vCPU-hours."]}}